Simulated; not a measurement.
{"material": "amorphous Hf₅₁Si₃₇Al₁₂ oxide", "family": "amorphous high-κ oxides", "design": {"base": "Hf", "second": "Al", "second_percent": 12, "third": "Si", "third_percent": 37, "fourth": null, "fourth_percent": 0, "nitrogen": 0}, "nominal_atomic_percent": {"Al": 4.08, "Hf": 17.35, "O": 65.99, "Si": 12.59}, "method": "One cell of this glass, which learned potentials quenched from the melt and DFT then relaxed. One cell's values scatter about the glass's. Springs kept the hot anions from pairing. So fast a quench leaves more disorder than a real glass has, and the composition may really crystallise or unmix. VASP then calculated the cells in r²SCAN+rVV10 at one k-point, without spin. A cell counts as relaxed if no force is over 0.15 eV/Å. A learned potential proposes how the ions follow a strain or a field, and directions in which it slides are pinned. That can leave one cell's modulus a fifth too high. The moduli are Voigt's averages, an upper bound. Neighbours are counted within 1.32 times the cation's usual distance to its three nearest anions, and their means are over the cations. The mean bond length averages each kind of bond's median. The formation energy is from the elements' crystals and molecules, whose runs had their own cutoff and k-meshes, with no correction. The electrons' responses are plain r²SCAN's. The spectrum is of independent electrons on a finer mesh, with the empty bands raised by HSE06's shift. Tauc's line is fitted where α is 30,000 to 200,000 per cm, and no gap is given where it ends well below the cells' lowest transitions. The index is at 633 nm, from ε∞ in a finite field, with that spectrum's dispersion.", "check_against_measurements": {"summary": "Against measurements on dense films and bulk glasses of oxides and oxynitrides, this method's mean error, and its root-mean-square error in a change, were: density 1% low and 5% (45 cases); Young's modulus 18% low and 21% (29 cases); index 1% high and 3% (34 cases); dielectric constant κ 3% low and 37% (76 cases); Tauc gap 13% low and 23% (31 cases, and 1 with no value). Over amorphous materials of all sorts, they were 1% high and 2% for 50 bond lengths, and 1% high and 13% for 53 coordination numbers. No formation energy or thermal conductivity was compared.", "properties": {"density": {"bar": "met", "least_change_taken_as_resolved": "12%"}, "Young's modulus": {"bar": "missed, with an error in a change of 21% (23% among films), against a bar of 11% and 64% for predicting no change", "least_change_taken_as_resolved": "26%"}, "refractive index": {"bar": "missed, with an error in a change of 4.1% among films, against a bar of 3.5% and 19% for predicting no change", "least_change_taken_as_resolved": "7%"}, "dielectric constant κ": {"bar": "missed, with an error in a change of 37% (45% among films), against a bar of 15% and 90% for predicting no change", "least_change_taken_as_resolved": "57%"}, "Tauc gap": {"bar": "missed, with an error in a change of 23%, against a bar of 9% and 39% for predicting no change", "least_change_taken_as_resolved": "26%"}, "mean bond length": {"bar": "missed, with an error in a change of 2.7% among films, against a bar of 2% and 22% for predicting no change", "least_change_taken_as_resolved": "4%"}, "mean coordination number": {"bar": "missed, with an error in a change of 13% (15% among films), against a bar of 10% and 69% for predicting no change", "least_change_taken_as_resolved": "17%"}}}, "atoms_in_the_cell": {"Al": 4, "Hf": 17, "O": 64, "Si": 12}, "density_g_per_cm3": 6.586, "youngs_modulus_gpa": 96.023, "mean_coordination": 5.303, "mean_bond_length_angstrom": 1.938, "formation_energy_ev_per_atom": -3.375, "bulk_modulus_gpa": 65.531, "shear_modulus_gpa": 38.232, "failures": [], "structure_from_the_learned_potential": {"cubic_cell_side_angstrom": 10.476, "positions_angstrom": {"Al": [[10.277, 3.845, 2.757], [5.827, 8.588, 8.632], [3.804, 6.183, 2.566], [2.225, 1.149, 9.649]], "Hf": [[0.808, 3.025, 5.287], [3.481, 7.755, 5.573], [4.015, 2.69, 6.605], [8.856, 8.054, 6.949], [6.443, 6.592, 0.463], [1.0, 9.986, 5.26], [6.195, 10.024, 5.916], [10.174, 0.84, 2.079], [5.382, 9.244, 2.562], [7.669, 5.512, 4.606], [6.145, 5.134, 7.813], [8.298, 9.902, 9.903], [4.079, 3.841, 10.26], [7.958, 2.723, 10.145], [0.387, 6.391, 4.194], [1.105, 8.874, 8.527], [9.491, 4.607, 7.781]], "O": [[2.942, 1.952, 2.622], [0.412, 5.211, 6.101], [5.97, 3.331, 6.511], [10.275, 7.459, 2.657], [5.103, 7.324, 1.807], [1.797, 1.382, 5.432], [9.804, 3.552, 9.585], [6.83, 8.557, 10.186], [9.469, 10.179, 3.667], [5.905, 0.034, 1.06], [0.183, 2.86, 1.354], [1.175, 4.464, 3.76], [7.191, 9.211, 7.648], [8.391, 6.677, 0.836], [7.737, 8.317, 2.722], [3.696, 4.433, 2.123], [8.492, 6.328, 7.832], [9.096, 6.826, 5.164], [4.661, 8.819, 7.229], [0.75, 5.187, 0.713], [9.445, 9.238, 1.0], [7.863, 8.913, 5.309], [6.532, 5.31, 2.825], [2.807, 9.826, 9.123], [0.353, 8.158, 6.783], [6.352, 6.015, 6.044], [7.636, 4.029, 8.576], [7.924, 3.439, 1.537], [3.156, 5.562, 10.231], [4.64, 0.708, 6.458], [10.241, 2.624, 7.079], [6.716, 10.419, 3.702], [7.171, 3.312, 4.113], [0.644, 0.616, 8.777], [1.348, 7.524, 9.923], [8.574, 1.157, 8.631], [2.441, 9.613, 6.701], [2.349, 6.846, 1.885], [5.731, 6.799, 8.921], [1.473, 0.586, 0.87], [4.075, 3.147, 4.613], [8.688, 1.055, 0.691], [10.115, 2.31, 3.696], [3.813, 1.568, 0.117], [5.159, 10.315, 8.999], [4.437, 4.029, 8.272], [2.77, 6.485, 6.998], [0.893, 5.144, 8.482], [1.687, 8.049, 4.645], [6.118, 2.087, 9.881], [1.988, 3.018, 9.94], [5.863, 4.734, 0.086], [1.322, 0.02, 3.227], [3.853, 6.392, 4.27], [9.543, 8.878, 8.813], [8.386, 4.015, 5.995], [3.599, 9.839, 2.174], [3.145, 1.452, 8.057], [4.92, 8.956, 4.598], [2.339, 3.846, 6.575], [9.955, 0.091, 6.496], [9.275, 5.11, 3.37], [7.38, 1.252, 5.902], [5.452, 2.746, 2.311]], "Si": [[9.955, 1.139, 7.735], [1.897, 6.363, 0.419], [8.05, 9.51, 3.833], [6.734, 3.704, 2.57], [3.997, 3.095, 3.028], [0.658, 3.729, 0.02], [2.478, 0.478, 2.179], [7.261, 2.81, 5.678], [1.747, 5.273, 7.13], [9.053, 7.834, 1.734], [5.221, 0.818, 10.32], [3.712, 10.32, 7.719]]}}, "structure_relaxed_by_dft": {"cubic_cell_side_angstrom": 10.432, "positions_angstrom": {"Al": [[10.212, 3.819, 2.701], [5.763, 8.502, 8.627], [3.785, 6.155, 2.608], [2.204, 1.149, 9.591]], "Hf": [[0.79, 3.048, 5.238], [3.447, 7.763, 5.596], [4.015, 2.702, 6.592], [8.84, 8.004, 6.946], [6.407, 6.518, 0.513], [0.984, 10.003, 5.163], [6.181, 9.996, 5.919], [10.112, 0.829, 2.027], [5.387, 9.197, 2.558], [7.674, 5.566, 4.541], [6.174, 5.161, 7.715], [8.156, 9.89, 9.877], [4.086, 3.813, 10.204], [7.879, 2.767, 10.089], [0.458, 6.37, 4.118], [1.047, 8.832, 8.554], [9.452, 4.578, 7.725]], "O": [[2.925, 1.959, 2.587], [0.426, 5.176, 6.059], [5.953, 3.371, 6.447], [10.252, 7.461, 2.621], [5.047, 7.287, 1.833], [1.782, 1.398, 5.388], [9.752, 3.526, 9.53], [6.747, 8.462, 10.19], [9.47, 10.124, 3.688], [5.971, 0.041, 1.048], [0.21, 2.816, 1.324], [1.187, 4.422, 3.701], [7.134, 9.148, 7.652], [8.369, 6.639, 0.811], [7.702, 8.242, 2.755], [3.723, 4.427, 2.124], [8.356, 6.269, 7.794], [9.128, 6.84, 5.13], [4.623, 8.773, 7.203], [0.739, 5.151, 0.727], [9.329, 9.246, 1.021], [7.843, 8.879, 5.327], [6.529, 5.329, 2.732], [2.776, 9.783, 9.075], [0.382, 7.891, 6.947], [6.334, 6.079, 5.958], [7.609, 3.956, 8.456], [7.975, 3.429, 1.559], [3.177, 5.563, 10.249], [4.623, 0.714, 6.43], [10.147, 2.583, 7.006], [6.717, 10.381, 3.697], [7.131, 3.363, 4.076], [0.619, 0.646, 8.745], [1.321, 7.519, 9.984], [8.486, 1.145, 8.579], [2.414, 9.584, 6.633], [2.291, 6.782, 1.979], [5.661, 6.722, 8.908], [1.454, 0.57, 0.817], [4.08, 3.11, 4.592], [8.633, 1.092, 0.653], [10.047, 2.297, 3.667], [3.785, 1.531, 0.147], [5.126, 10.232, 8.986], [4.444, 4.034, 8.238], [2.808, 6.449, 7.005], [0.887, 5.112, 8.462], [1.634, 8.06, 4.668], [6.058, 2.071, 9.797], [2.007, 3.02, 9.877], [5.935, 4.627, 0.086], [1.332, 0.027, 3.161], [3.757, 6.353, 4.311], [9.451, 8.872, 8.825], [8.374, 4.05, 5.924], [3.621, 9.817, 2.111], [3.135, 1.455, 8.026], [4.905, 8.922, 4.577], [2.33, 3.823, 6.558], [9.925, 10.403, 6.518], [9.269, 5.122, 3.332], [7.37, 1.277, 5.875], [5.457, 2.723, 2.275]], "Si": [[9.873, 1.109, 7.699], [1.888, 6.334, 0.48], [8.042, 9.459, 3.847], [6.727, 3.709, 2.521], [4.001, 3.075, 3.007], [0.661, 3.709, 10.426], [2.486, 0.487, 2.107], [7.247, 2.837, 5.627], [1.753, 5.261, 7.114], [9.011, 7.8, 1.717], [5.199, 0.798, 10.291], [3.672, 10.275, 7.674]]}}, "run_times": ["melt and quench on the learned potential PET-MAD-S 1.6 (with VASP's single points, to correct its pressure), 6 runs (97 to 100 atoms): 5,259 to 11,950 s each on 4 vCPUs (AMD EPYC).", "r²SCAN+rVV10 relaxation in VASP, 6 runs (97 to 100 atoms): 222 to 685 s each on 16 vCPUs (AMD EPYC, Intel Xeon).", "r²SCAN response to a field in VASP, 4 runs (97 to 100 atoms): 669 to 1,585 s each on 16 vCPUs (AMD EPYC, Intel Xeon).", "r²SCAN+rVV10 force constants in VASP, 4 runs (97 to 100 atoms): 601 to 710 s each on 16 vCPUs (AMD EPYC, Intel Xeon).", "r²SCAN+rVV10 elastic constants in VASP, 6 runs (97 to 100 atoms): 646 to 1,254 s each on 16 vCPUs (AMD EPYC, Intel Xeon).", "HSE06 levels in VASP, 4 runs (97 to 100 atoms): 110 to 229 s each on 16 vCPUs (AMD EPYC, Intel Xeon).", "r²SCAN optical spectrum in VASP, 4 runs (97 to 100 atoms): 458 to 823 s each on 16 vCPUs (AMD EPYC)."]}